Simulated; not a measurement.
{"series": "Splitting the dimer of Ga(SH)Z2, in the gas", "what_changes": "the ligand Z", "about": "These values are gathered from the members' own records, and the series may have further members that aren't given here. A pair of members is compared in the methods that have both. The methods disagree on it if two put it in opposite orders, each by more than any stated margin, and it's otherwise too close to tell if one is within that margin. Signs are counted likewise. A percentage is null where the mean size is within the margin. Agreement between methods doesn't show that they're right.", "quantities": [{"quantity": "the reaction's enthalpy at 298 K, in kJ/mol", "methods_and_checks": ["Single points, in Gaussian bases, on PBE0-D3(BJ) structures, with shared vibrational and spin–orbit terms. CCSD(T) is in a triple-zeta basis, with MP2's correction to quadruple zeta. A member may never have been made. The check that follows covers only the members that are marked as within it. On 20 measured enthalpies of splitting dimers (halides of Li, Na, K, Al, Ga, In, Sn and Fe, and Al2Me6), ωB97M-V is off by a mean of 5 kJ/mol (3.1%), and passes the marks that were set beforehand."], "members": [{"member": "GaH2(SH) (Z = H)", "note": "The dimer is bridged by 2 SH.", "ωB97M-V": 119.4, "PBE0-D3(BJ)": 129.4, "r²SCAN-D4": 128.3, "ωB97M(2)": 122.6, "CCSD(T)": 122.2}, {"member": "GaMe2(SH) (Z = Me)", "note": "The dimer is bridged by 2 SH.", "ωB97M-V": 118.2, "PBE0-D3(BJ)": 126.4, "r²SCAN-D4": 123.6, "ωB97M(2)": 121.1, "CCSD(T)": 121.2}, {"member": "GaCl2(SH) (Z = Cl)", "note": "The dimer is bridged by 2 SH.", "ωB97M-V": 119.9, "PBE0-D3(BJ)": 130.3, "r²SCAN-D4": 125.4, "ωB97M(2)": 122.9, "CCSD(T)": 121.5}], "agreement": {"margin": 4.0, "all methods": {"on_each_member's_sign": {"agree": 3, "disagree": 0}, "on_each_pair's_order": {"agree": 0, "disagree": 0, "too_close_to_tell": 3}}, "PBE0-D3(BJ) against ωB97M-V": {"on_each_member's_sign": {"agree": 3, "disagree": 0}, "on_each_pair's_order": {"agree": 0, "disagree": 0, "too_close_to_tell": 3}, "mean_difference": 9.53, "mean_absolute_difference_as_percent_of_the_mean_size": 8.0, "mean_absolute_difference_in_changes_between_members_as_percent_of_their_mean_size": null}, "r²SCAN-D4 against ωB97M-V": {"on_each_member's_sign": {"agree": 3, "disagree": 0}, "on_each_pair's_order": {"agree": 0, "disagree": 0, "too_close_to_tell": 3}, "mean_difference": 6.6, "mean_absolute_difference_as_percent_of_the_mean_size": 5.5, "mean_absolute_difference_in_changes_between_members_as_percent_of_their_mean_size": null}, "ωB97M(2) against ωB97M-V": {"on_each_member's_sign": {"agree": 3, "disagree": 0}, "on_each_pair's_order": {"agree": 0, "disagree": 0, "too_close_to_tell": 3}, "mean_difference": 3.03, "mean_absolute_difference_as_percent_of_the_mean_size": 2.5, "mean_absolute_difference_in_changes_between_members_as_percent_of_their_mean_size": null}, "CCSD(T) against ωB97M-V": {"on_each_member's_sign": {"agree": 3, "disagree": 0}, "on_each_pair's_order": {"agree": 0, "disagree": 0, "too_close_to_tell": 3}, "mean_difference": 2.47, "mean_absolute_difference_as_percent_of_the_mean_size": 2.1, "mean_absolute_difference_in_changes_between_members_as_percent_of_their_mean_size": null}}}]}